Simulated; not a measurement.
{"formula": "KIrCl4", "space_group": "C2/c", "property": "Bader charges", "method": {"name": "r²SCAN+rVV10, with Bader's analysis of the density", "program": "our DFT code", "known_error": "In our tests on over 100 crystals, our DFT code's and VASP's mean charges of an element differed by 0.01 e in the median, and by about 0.3 e at most, in perchlorates, where our DFT code's match a calculation with all the electrons."}, "notes": ["Sites are numbered by element in the order of the structure's list, and are given only where an element's atoms differ by 0.05 e or more.", "A Bader charge is not an oxidation state: in a salt it's usually smaller, and in an alloy it also counts how the atoms share the space.", "Our own script averages the atoms' charges, and gives any maximum of the density on a bond between two like atoms of a non-metal or metalloid to those atoms.", "The values leave out spin–orbit coupling.", "The remaining notes are on the crystal's structure and ground state.", "In our tests on compounds of Rh, Ir, Pd, Pt or Au with oxygen or a halogen, the gap in r²SCAN+rVV10 was typically 30 to 50% narrower than HSE06's, which may itself be too wide.", "With spin–orbit coupling a gap in r²SCAN+rVV10 is usually too narrow, so it needn't be nearer the real one than the gap without."], "caution": "The crystal's structure or ground state is in some doubt; see the notes after the results.", "values": {"mean_charges_e": {"K": 0.88, "Ir": 1.05, "Cl": -0.48}, "charges_of_unlike_sites_e": {"Cl1": -0.4, "Cl2": -0.56}, "mean_basin_volumes_Å3": {"K": 21.7, "Ir": 14.9, "Cl": 28.3}}, "structure": {"cell": {"a": 9.293, "b": 13.048, "c": 6.153, "beta": 112.64}, "sites": [["K", "4e", 0, 0.1899, 0.25], ["Ir", "4e", 0, 0.5652, 0.25], ["Cl", "8f", 0.1505, 0.438, 0.1593], ["Cl", "8f", 0.1608, 0.3079, 0.6994]], "relaxed_in": "r²SCAN+rVV10", "starting_structure": "a calculated one from the Alexandria database"}, "ground_state": {"method": "r²SCAN+rVV10", "program": "our DFT code", "energy_above_hull_meV_per_atom": 64, "magnetic_order": "none"}, "notes_on_the_results": {"notes": ["The basins leave out 13% of the cell, where the density is under 0.001 electrons per bohr³.", "The remaining notes are on the crystal's structure and ground state.", "The crystal's relaxation moved far from the starting structure."]}, "run_times": {"this_property": ["Our DFT code, r²SCAN+rVV10 single point with Bader charges (12 atoms, 120 k-points): 12 s on 16 vCPUs (Intel Xeon)."]}}